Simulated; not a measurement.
{"formula": "RbLaTe2O8", "space_group": "C2/c", "property": "spin–orbit splittings at the band edges", "method": {"name": "r²SCAN with spin–orbit coupling", "program": "dft", "known_error": "In our tests on 11 semiconductors with no atom heavier than tellurium, r²SCAN's split-off energies were typically 5% under the measured ones (in Carrier and Wei, arXiv:cond-mat/0403409), while its gaps are usually too narrow, and its spin splittings have had only one test against measurement (Sakano et al., arXiv:1205.3005)."}, "notes": ["The bands, and so the gap, were made self-consistent with spin–orbit coupling, with no atom moved.", "The crystal has an inversion, which with time reversal keeps every level twofold, so no band's spins are split.", "Coordinates of k are in the reciprocal axes of the conventional cell.", "The remaining notes are on the crystal's structure and ground state.", "The gap in r²SCAN is typically 20 to 30% too narrow, by our tests."], "structure": {"cell": {"a": 10.879, "b": 11.135, "c": 7.33, "beta": 128.99}, "sites": [["Rb", "4e", 0, 0.2016, 0.25], ["La", "4e", 0, 0.7886, 0.25], ["Te", "8f", 0.1862, 0.4887, 0.6929], ["O", "8f", 0.0222, 0.3947, 0.9732], ["O", "8f", 0.1369, 0.0801, 0.6889], ["O", "8f", 0.179, 0.4347, 0.4297], ["O", "8f", 0.229, 0.157, 0.1511]], "relaxed_in": "r²SCAN", "starting_structure": "a guess, made by putting other elements into another crystal's structure, and relaxing or resizing it with learned potentials"}, "values": {"r²SCAN_gap_without_the_coupling_eV": 2.91, "r²SCAN_gap_with_the_coupling_eV": 2.91, "valence_top_at": "near k = (0.67, 0, −0.17)", "conduction_bottom_at": "Γ", "valence_spin_splitting_meV": 0, "valence_spin_splitting_coefficient_α_eV_Å": 0, "conduction_spin_splitting_meV": 0, "conduction_spin_splitting_coefficient_α_eV_Å": 0}, "ground_state": {"method": "r²SCAN", "program": "dft", "energy_above_hull_meV_per_atom": 0, "magnetic_order": "none"}, "notes_on_the_results": {"notes": ["Without the coupling, neither edge is a threefold level that lies clear of the other bands, so no split-off energy is given."]}, "run_times": {"this_property": ["r²SCAN+SOC single point with band energies (24 atoms, 32 k-points, with a search for the band edges over many further k-points): 25 s on 16 vCPUs (Intel Xeon)."]}}